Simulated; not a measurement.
{"formula": "MgPt5P", "space_group": "P4/mmm", "property": "relaxed structure and formation energy", "method": {"name": "r²SCAN", "program": "our DFT code", "known_error": "On alloys and other crystals with few anions or none in our tests, it missed measured formation enthalpies by 0.05 eV per atom and volumes by 1.5% on average."}, "notes": ["A learned potential took the relaxation's first steps, and DFT finished it. No distortion of lower symmetry was looked for, except any that an order of spins or orbitals brings, so the crystal may be unstable against one.", "The values with spin–orbit coupling rest on a further run, with no atom moved. All the others leave it out. In our tests on six compounds, our DFT code and VASP differed by 0.01 eV per atom on average in the coupling's effect on the formation energy.", "The hull is built from a list of measured and predicted phases of these elements, in the same method. Most of those were relaxed by a learned potential and then loosely by DFT, which in a few left the potential's cell as it was.", "In our tests the cohesive energies of 22 transition metals missed by 0.4 eV per atom on average, and a compound carries its elements' errors in proportion.", "The states at the Fermi level are averaged over about 0.1 eV.", "A label such as Pt1 counts that element's sites, in the structure's order.", "Our list of phases has no other structure of this formula, so none was compared."], "values": {"formation_energy_eV_per_atom": -0.643, "energy_above_hull_meV_per_atom": 0, "cohesive_energy_eV_per_atom": 5.43, "band_gap_eV": 0.0, "states_at_fermi_level_per_eV_per_atom": 0.39, "unenhanced_sommerfeld_coefficient_mJ_per_K2_per_mol_of_atoms": 0.91, "density_g_per_cm3": 16.09, "volume_Å3_per_atom": 15.19, "magnetic_order": "none", "formation_energy_with_spin_orbit_eV_per_atom": -0.603, "band_gap_with_spin_orbit_eV": 0.0, "states_at_fermi_level_with_spin_orbit_per_eV_per_atom": 0.41, "dimensions_of_bonding": 3, "is_polar": false, "nearest_neighbours_Å": {"Pt–P": 2.43, "Mg–Pt": 2.76}, "neighbours": {"Mg": "12 Pt (4 at 2.76 and 8 at 2.82 Å) [cuboctahedron]", "Pt1": "4 Mg at 2.76 Å and 8 Pt at 2.82 Å [cuboctahedron]", "Pt2": "2 P at 2.43 Å (107° apart), 7 Pt (4 at 2.76, 2 at 2.82 and 1 at 2.89 Å) and 2 Mg at 2.82 Å", "P": "8 Pt at 2.43 Å [PPt₈ cube]"}, "shortest_distances_of_other_pairs_Å": {"Mg–Mg": 3.91}, "lowest_mixture_of_other_formulas": [{"formula": "MgPt3", "space_group": "Pm-3m", "share_of_atoms": 0.571, "formation_energy_eV_per_atom": -0.625, "structure_is_from": "the Materials Project"}, {"formula": "Pt5P2", "space_group": "C2/c", "share_of_atoms": 0.375, "formation_energy_eV_per_atom": -0.445, "structure_is_from": "the Materials Project"}, {"formula": "PtP2", "space_group": "Pa-3", "share_of_atoms": 0.054, "formation_energy_eV_per_atom": -0.794, "structure_is_from": "the Materials Project"}], "energy_above_that_mixture_meV_per_atom": -76}, "structure": {"cell": {"a": 3.909, "c": 6.96}, "sites": [["Mg", "1a", 0, 0, 0], ["Pt", "1c", 0.5, 0.5, 0], ["Pt", "4i", 0, 0.5, 0.2921], ["P", "1d", 0.5, 0.5, 0.5]], "relaxed_in": "r²SCAN", "before_relaxation": {"source": "a calculated one from the Materials Project", "space_group": "P4/mmm", "cell": {"a": 3.911, "c": 6.963}, "sites": [["Mg", "1a", 0, 0, 0], ["Pt", "1c", 0.5, 0.5, 0], ["Pt", "4i", 0, 0.5, 0.2919], ["P", "1d", 0.5, 0.5, 0.5]]}}, "notes_on_the_results": {"notes": ["The formation energy is relative to hcp Mg, fcc Pt and black P (measured enthalpies start from red P or else from white P, which lies higher).", "The relaxed crystal is itself among the listed phases, one from the Materials Project, and the Materials Project or the COD lists a sample in its space group.", "No lower state came from starting with parallel spins."]}, "run_times": {"relaxation_and_ground_state": ["Our DFT code, r²SCAN single point, 5 runs (7 atoms): from 3 s (294 k-points, light settings) to 15 s (294 k-points, spin-polarised, light settings) on 4 vCPUs, summing to 43 s.", "Our DFT code, r²SCAN relaxation (7 atoms, 384 k-points, 5 steps): 43 s on 4 vCPUs (Intel Xeon).", "Our DFT code, r²SCAN single point with band energies (7 atoms, 392 k-points, bands at 205 k-points): 10 s on 4 vCPUs (AMD EPYC).", "Our DFT code, r²SCAN single point with density of states (7 atoms, 216 k-points, 1,728-point k-mesh for the density of states): 13 s on 4 vCPUs (Intel Xeon).", "Our DFT code, r²SCAN+SOC single point with density of states (7 atoms, 216 k-points, 1,728-point k-mesh for the density of states): 48 s on 16 vCPUs (AMD EPYC).", "Together these used 20 vCPU-minutes."]}}